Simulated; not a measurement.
{"formula": "FeTiO3", "space_group": "Cmcm", "property": "magnetic ordering temperature, exchange couplings and magnons", "method": {"name": "r²SCAN+U (U = 2.5 eV on Fe and 1.4 eV on Ti) fit to collinear orders' energies, with a classical Monte Carlo", "program": "The DFT code and UppASD 6.0.2", "known_error": "On oxides and fluorides with a U it was mostly too low, and came within a quarter of the measured ordering temperature for 7 of 9 in our first test but only 1 of 11 in a second, where it gave 0.1 to 2 times the measured one, and it was far too high for a ferromagnetic iodide."}, "notes": ["The couplings are from the energies of collinear orders, with the relaxed crystal held. 16 runs were made, in cells of up to 20 atoms. The k-meshes have 32 to 72 points.", "The magnons are from linear spin-wave theory without anisotropy.", "The Curie–Weiss temperature is much rougher than an ordering temperature, and can have the wrong sign where couplings compete.", "A coupling's neighbours are the number of such pairs that an atom of its first site has, on average.", "With the same couplings, quantum spins S would have mean-field and Curie–Weiss temperatures (S + 1)/S times as large as these classical ones.", "With a U the couplings and magnons may still be too strong. Classical spins order too low, which can hide that in the temperature.", "The remaining notes are on the crystal's structure and ground state.", "In our tests on oxides, the gap in r²SCAN with a U missed measured ones by 0.5 eV on average, and was about as often too wide as too narrow.", "r²SCAN+U can choose the wrong magnetic order, or give one to a crystal that really has none."], "caution": "The crystal's structure or ground state is in some doubt; see the notes after the results.", "structure": {"cell": {"a": 5.331, "b": 10.402, "c": 5.334}, "sites": [["Fe", "4c", 0, 0.0875, 0.25], ["Ti", "4c", 0, 0.4348, 0.25], ["O", "4c", 0, 0.2695, 0.25], ["O", "8e", 0.2625, 0, 0]], "relaxed_in": "r²SCAN+U (U = 2.5 eV on Fe and 1.4 eV on Ti)", "starting_structure": "a calculated one from the Materials Project"}, "values": {"neel_temperature_K": 27, "mean_field_temperature_K": 40, "curie_weiss_temperature_K": -19, "model_keeps_the_order": true, "magnon_bandwidth_meV": 6.7, "fastest_magnon_speed_km_per_s": 1.8, "slowest_magnon_speed_km_per_s": 1.2, "mean_spins_with_what_they_induce_μB": {"Fe": 4.0}, "chief_couplings": [{"pair": "Fe–Fe", "distance_Å": 3.23, "neighbours": 2, "spins": "parallel", "J_meV": 1.81}, {"pair": "Fe–Fe", "distance_Å": 5.06, "neighbours": 4, "spins": "opposed", "J_meV": -1.84}, {"pair": "Fe–Fe", "distance_Å": 5.33, "neighbours": 2, "spins": "parallel", "J_meV": -0.34}, {"pair": "Fe–Fe", "distance_Å": 5.33, "neighbours": 2, "spins": "parallel", "J_meV": -0.05}, {"pair": "Fe–Fe", "distance_Å": 5.84, "neighbours": 4, "spins": "opposed", "J_meV": -0.05}, {"pair": "Fe–Fe", "distance_Å": 6.23, "neighbours": 4, "spins": "parallel", "J_meV": -0.04}]}, "measured": ["Measured on FeTiO3 (ilmenite, R-3): Curie-Weiss temperature 17 K.", "Measured on FeTiO3 (ilmenite, R-3): Néel temperature 56 K (approximate; ilmenite phase in lunar breccia, magnetic susceptibility).", "Measured on FeTiO3 (ilmenite, R-3): Néel temperature 57 K."], "ground_state": {"method": "r²SCAN+U", "program": "dft", "energy_above_hull_meV_per_atom": 76, "magnetic_order": "antiferromagnetic"}, "notes_on_the_results": {"notes": ["They are fitted to E = −Σ J e·e over pairs of unit vectors, so a positive J favours parallel spins. There are 6 couplings, out to 6.2 Å, which take in those of longer bonds. The fit misses the energies by 0.01 meV per spin, where those energies span 11 meV per spin.", "All of one atom's couplings add up to: Fe +10.3 meV. In such a sum each counts as positive where it favours this order. In the model, parallel spins lie 7.6 meV per spin above this order, with the structure held.", "In the model this order is stable against every small turn, so no spiral, canting or other order lies lower.", "The remaining notes are on the crystal's structure and ground state.", "The crystal's relaxation began in space group P-1 with 10 atoms in the primitive cell, and ended within 0.03 Å of the higher symmetry of space group Cmcm.", "The crystal lies 76 meV per atom above another structure of this formula, one from the Materials Project in space group P-1."]}, "run_times": {"this_property": ["r²SCAN+U single point, 14 runs (20 atoms, spin-polarised): from 5 s (36 k-points) to 26 s (32 k-points) on 16 vCPUs, summing to 2.8 min.", "r²SCAN+U single point, 2 runs (10 atoms, 72 k-points, spin-polarised): 11 to 16 s each on 4 vCPUs (AMD EPYC).", "UppASD, classical Heisenberg Monte Carlo temperature scan with the model's ground state and spin waves (4 spins and 36 couplings per cell, supercells of some thousands of spins): 17 s on 16 vCPUs (Intel Xeon).", "Together these used 50 vCPU-minutes."]}}